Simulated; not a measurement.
{"formula": "Cu12Au3Zn", "space_group": "P4/mmm", "property": "relaxed structure and formation energy", "method": {"name": "r²SCAN", "program": "dft", "known_error": "On alloys and other crystals with few anions or none in our tests, it missed measured formation enthalpies by 0.05 eV per atom and volumes by 1.5% on average. Its competing phases and elements may have used any of our builds. Put on one zero, their energies agreed within 0.13 meV per atom in nine of ten, but about one magnetic run in fifty ended in another state."}, "notes": ["A learned potential took the relaxation's first steps, and DFT finished it. No distortion of lower symmetry was looked for, except any that an order of spins or orbitals brings, so the crystal may be unstable against one.", "The values with spin–orbit coupling rest on a further run, with no atom moved. All the others leave it out.", "The hull is built from a list of measured and predicted phases of these elements, in the same method. Most of those were relaxed by a learned potential and then loosely by DFT, which in a few left the potential's cell as it was.", "In our tests the cohesive energies of 22 transition metals missed by 0.4 eV per atom on average, and a compound carries its elements' errors in proportion.", "The states at the Fermi level are averaged over about 0.1 eV.", "A label such as Cu1 counts that element's sites, in the structure's order.", "The formation energy is relative to fcc Cu, fcc Au and hcp Zn.", "Our list of phases has no other structure of this formula, so none was compared."], "structure": {"cell": {"a": 3.711, "c": 14.825}, "sites": [["Cu", "1a", 0, 0, 0], ["Cu", "1b", 0, 0, 0.5], ["Cu", "2g", 0, 0, 0.2554], ["Cu", "4i", 0, 0.5, 0.1272], ["Cu", "4i", 0, 0.5, 0.382], ["Au", "1c", 0.5, 0.5, 0], ["Au", "2h", 0.5, 0.5, 0.2539], ["Zn", "1d", 0.5, 0.5, 0.5]], "relaxed_in": "r²SCAN", "before_relaxation": {"source": "a calculated one from the Alexandria database", "space_group": "P4/mmm", "cell": {"a": 3.749, "c": 15.14}, "sites": [["Cu", "1a", 0, 0, 0], ["Cu", "1b", 0, 0, 0.5], ["Cu", "2g", 0, 0, 0.255], ["Cu", "4i", 0, 0.5, 0.1269], ["Cu", "4i", 0, 0.5, 0.3815], ["Au", "1c", 0.5, 0.5, 0], ["Au", "2h", 0.5, 0.5, 0.2533], ["Zn", "1d", 0.5, 0.5, 0.5]]}}, "values": {"formation_energy_eV_per_atom": -0.044, "energy_above_hull_meV_per_atom": 8, "cohesive_energy_eV_per_atom": 3.7, "band_gap_eV": 0.0, "states_at_fermi_level_per_eV_per_atom": 0.28, "unenhanced_sommerfeld_coefficient_mJ_per_K2_per_mol_of_atoms": 0.67, "density_g_per_cm3": 11.54, "volume_Å3_per_atom": 12.76, "magnetic_order": "none", "formation_energy_with_spin_orbit_eV_per_atom": -0.054, "band_gap_with_spin_orbit_eV": 0.0, "states_at_fermi_level_with_spin_orbit_per_eV_per_atom": 0.28, "dimensions_of_bonding": 3, "is_polar": false, "nearest_neighbours_Å": {"Cu–Cu": 2.55, "Cu–Zn": 2.55, "Cu–Au": 2.62}, "neighbours": {"Cu1, Cu3 and Cu4": "4 Au at 2.62 to 2.65 Å and 8 Cu at 2.62 to 2.66 Å [cuboctahedron]", "Cu2": "8 Cu at 2.55 Å and 4 Zn at 2.62 Å [cuboctahedron]", "Cu5": "8 Cu (2 at 2.55, 4 at 2.62 and 2 at 2.64 Å), 2 Zn at 2.55 Å and 2 Au at 2.66 Å [cuboctahedron]", "Au1 and Au2": "12 Cu at 2.62 to 2.66 Å [cuboctahedron]", "Zn": "12 Cu (8 at 2.55 and 4 at 2.62 Å) [cuboctahedron]"}, "shortest_distances_of_other_pairs_Å": {"Au–Zn": 3.65, "Au–Au": 3.71, "Zn–Zn": 3.71}, "lowest_mixture_of_other_formulas": [{"formula": "Cu3Au", "space_group": "Pm-3m", "share_of_atoms": 0.5, "formation_energy_eV_per_atom": -0.041, "structure_is_from": "the Materials Project"}, {"formula": "Cu2AuZn", "space_group": "P4/mmm", "share_of_atoms": 0.25, "formation_energy_eV_per_atom": -0.124, "structure_is_from": "Alexandria"}, {"formula": "Cu", "share_of_atoms": 0.25}], "energy_above_that_mixture_meV_per_atom": 8}, "notes_on_the_results": {"notes": ["The relaxed crystal is itself among the listed phases, one from Alexandria.", "No lower state came from starting with parallel spins."]}, "run_times": {"relaxation_and_ground_state": ["The learned potential PET-MAD, first guess at the structure, which DFT may not use (16 atoms): 13 s on 4 vCPUs (Intel Xeon).", "r²SCAN single point, 4 runs (16 atoms): from 18 s (196 k-points, light settings) to 30 s (196 k-points, spin-polarised, light settings) on 4 vCPUs (Intel Xeon), summing to 99 s.", "r²SCAN single point (16 atoms, 1,014 k-points): 32 s on 16 vCPUs (Intel Xeon).", "r²SCAN relaxation, 2 runs (16 atoms): 10 s (196 k-points, 5 steps) and 41 s (1,014 k-points, 4 steps) on 16 vCPUs.", "r²SCAN single point with band energies (16 atoms, 256 k-points, bands at 123 k-points): 12 s on 16 vCPUs (AMD EPYC).", "r²SCAN single point with density of states (16 atoms, 98 k-points, 784-point k-mesh for the density of states): 10 s on 16 vCPUs (AMD EPYC).", "r²SCAN+SOC single point with density of states (16 atoms, 98 k-points, 784-point k-mesh for the density of states): 33 s on 16 vCPUs (AMD EPYC).", "Together these used 44 vCPU-minutes."]}}